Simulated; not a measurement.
{"material": "amorphous SiO₂/largely crystalline HfO₂ with an oxide layer of 75% Rb and 25% Ti", "family": "dipole layers between amorphous silica and largely crystalline hafnia", "design": {"dopant": "Ti", "codopant": "Rb", "share": 75}, "added_cations_1e14_per_cm2": {"Rb": 5.44, "Ti": 1.81}, "method": "Learned potentials made this structure. NEP89 quenched the two films, and PET-MAD relaxed them, and then, with every mass set to 25 u, melted the middle of the stack at 5000 K, held it at 3200 K for 4.5 ps, cooled it to 1400 K in 9 ps and then to 100 K, and relaxed it. r²SCAN at 500 eV (PAW, Γ point, dipole correction) then relaxed it for up to 12 steps, towards 0.12 eV/Å. Atoms tagged 0 stayed where the potentials put them, and those tagged 2 moved as one body. The undoped stacks' and crystalline oxides' values were calculated beforehand in the DFT code, with the same PAW files. A threshold shift is the vacuum step of a blank, which is the same stack with a layer of HfO₂, less this stack's.", "check_against_measurements": "This method missed its check: for six elements, differences between mean shifts were 0.32 V off, where 0.25 was allowed and predicting no change gives 0.44. That supports a large change's direction, and not its size. The other quantities are unchecked. No measured shift was compared for Rb. Measured with Ti alone, in other stacks: about +0.25 V for 1 nm of its oxide (Maeng et al., Applied Physics Letters 96, 082905, 2010).", "limits": "There is no silicon channel, gate metal or fixed charge, and the layer was put at the interface by hand. The potentials have no explicit long-range electrostatics. PET-MAD's energies favour large dipoles more than r²SCAN's do, so it probably exaggerates differences between layers. The slab's free faces can set its gap. The melt's height is fixed by an assumed volume for each oxide, which the added thickness mostly repeats.", "note": "This is one small glass. Its step scatters from glass to glass by 0.6 to 1.2 V, depending on the layer, so only the mean of many is a prediction. A state's shares are as the DFT code divides it among the atoms, and another division would give other shares.", "zero_of_the_shifts": "The blank only adds HfO₂ to HfO₂, which should shift nothing, yet its vacuum step lies 0.26 ± 0.05 V from that of the stack with no layer, for an unknown cause. So the zero of these shifts is unsure by about that much, and those from the blank were mostly more negative than the measured ones.", "threshold_shift_of_all_cells_V": {"mean": -1.564, "standard_error": 0.106, "cells": 126, "mean_from_the_stack_with_no_layer": -1.302}, "r2SCAN": {"vacuum_step_hafnia_less_silica_eV": -0.514, "slab_gap_eV": 3.876, "highest_filled_state_shares": {"O": 0.92, "Si": 0.0, "Hf": 0.04, "Rb": 0.03, "Ti": 0.0}, "lowest_empty_state_shares": {"O": 0.55, "Si": 0.12, "Hf": 0.02, "Rb": 0.27, "Ti": 0.04}, "threshold_shift_V": -0.484, "largest_force_left_eV_per_angstrom": 0.731, "dopants": {"Rb": {"effective_coordination_number": 4.28, "oxygen_bond_angstrom": 2.862, "share_of_its_oxygens_on_Si": 0.4, "share_of_its_oxygens_on_Hf": 0.56}, "Ti": {"effective_coordination_number": 3.84, "oxygen_bond_angstrom": 1.834, "share_of_its_oxygens_on_Si": 0.29, "share_of_its_oxygens_on_Hf": 0.43}}, "Si_O_Si_bridges": 46, "oxygens_on_one_Si": 4, "O_O_bonds": 0}, "structure_from_the_learned_potentials": {"cell_angstrom": [10.5, 10.5, 30.0], "elements": "O O Si Si Si Si O Si O O O Si O O O O O O O O Si Si Si Si O O O O O O O Si O O O O O O Si O Si O O O Si Si Si Si O O Si Si Si O O O Si O O O O O O Si Si Si O O O O O O Hf O O O Hf O Hf O O Hf Hf O Hf O O O O Hf O Hf Hf O O O O O O O O O O O O O O O O Hf O O Hf Hf O Hf O O O O Hf Hf Hf O Hf Hf Hf Hf O O O O O O Hf O O O O Hf Hf O O Hf O O Rb Rb Rb Rb Ti O O O O O Rb Ti Rb", "tags": "010000111110011101010010010000100010011011011011111011111011000100110000112111222221222122211122112221212111111212222112121212211211222112112121111111111111111", "positions_angstrom": [[1.488, 1.186, 7.251], [3.204, 3.22, 12.029], [5.208, 3.607, 6.595], [2.001, 6.512, 8.816], [0.108, 1.765, 7.946], [2.524, 10.424, 7.025], [0.182, 3.637, 11.476], [7.724, 0.692, 12.253], [3.115, 0.857, 13.37], [3.667, 1.162, 10.582], [6.741, 2.048, 12.329], [10.142, 4.735, 8.246], [2.964, 9.984, 8.544], [9.648, 8.238, 10.402], [4.805, 9.366, 10.125], [0.1, 9.808, 14.613], [0.076, 7.246, 5.452], [9.383, 8.373, 12.907], [6.92, 10.474, 6.464], [6.147, 10.066, 12.413], [5.449, 0.636, 6.798], [6.545, 5.991, 6.737], [4.071, 4.566, 11.814], [3.738, 6.014, 6.46], [5.057, 3.62, 8.212], [6.624, 3.756, 10.198], [7.717, 6.801, 5.981], [5.443, 2.107, 6.118], [2.614, 6.814, 5.628], [1.752, 9.341, 6.094], [2.484, 7.134, 10.202], [5.653, 4.68, 9.275], [9.348, 0.839, 7.436], [1.266, 7.563, 7.82], [6.912, 8.089, 10.848], [9.539, 5.99, 7.425], [3.376, 6.123, 8.045], [4.319, 8.013, 12.129], [9.513, 4.712, 11.178], [9.103, 8.836, 6.567], [5.578, 8.932, 11.44], [0.071, 1.753, 9.564], [10.342, 3.314, 7.465], [9.143, 1.703, 11.967], [6.801, 3.564, 11.785], [9.23, 7.217, 6.381], [2.886, 1.593, 11.96], [9.103, 9.386, 14.193], [4.462, 5.091, 10.32], [9.195, 4.635, 9.593], [10.471, 2.03, 11.166], [4.172, 0.146, 9.423], [2.884, 7.274, 11.755], [8.183, 4.39, 12.103], [10.105, 6.094, 11.783], [2.517, 10.133, 15.905], [10.328, 7.708, 11.81], [7.96, 9.428, 8.661], [1.287, 1.337, 11.785], [8.137, 10.375, 10.924], [6.523, 4.466, 6.169], [3.907, 4.44, 6.032], [3.986, 0.092, 6.278], [8.168, 8.969, 10.184], [1.427, 7.761, 6.203], [8.323, 10.082, 7.234], [5.536, 4.337, 12.531], [3.142, 5.778, 12.427], [5.176, 6.732, 6.27], [1.083, 5.178, 8.856], [6.45, 5.825, 8.388], [5.37, 0.556, 8.417], [9.498, 10.125, 18.606], [3.692, 5.653, 18.796], [7.539, 4.267, 22.726], [8.078, 3.155, 19.203], [2.082, 4.547, 19.15], [0.553, 5.959, 18.798], [7.54, 8.048, 24.105], [0.544, 6.801, 22.524], [4.04, 4.272, 22.736], [5.79, 5.383, 23.009], [4.038, 8.05, 24.111], [0.664, 8.804, 18.935], [5.79, 0.139, 23.018], [0.54, 4.272, 22.735], [9.289, 1.502, 24.498], [4.081, 0.484, 18.842], [2.289, 1.506, 24.505], [4.039, 2.802, 24.129], [5.79, 1.504, 24.495], [0.433, 7.256, 20.392], [7.555, 6.923, 20.461], [7.857, 6.201, 18.573], [2.29, 9.199, 24.542], [2.29, 3.951, 24.548], [0.213, 3.473, 19.645], [9.125, 8.232, 20.418], [9.286, 3.947, 24.547], [0.542, 9.526, 22.725], [4.032, 1.553, 22.542], [7.43, 0.189, 18.904], [2.288, 6.756, 24.489], [2.058, 3.307, 17.559], [7.538, 1.549, 22.54], [2.327, 0.396, 20.95], [0.952, 1.975, 15.369], [5.711, 2.796, 20.134], [5.773, 5.747, 20.909], [7.404, 1.665, 20.319], [5.959, 8.155, 20.236], [4.028, 6.802, 22.525], [7.625, 7.474, 16.805], [0.542, 8.049, 24.11], [5.792, 9.195, 24.537], [2.29, 0.145, 23.023], [7.54, 9.522, 22.719], [3.875, 8.409, 18.824], [8.229, 0.203, 13.736], [4.038, 9.526, 22.725], [2.4, 9.66, 19.332], [0.539, 2.802, 24.13], [4.176, 1.713, 20.462], [9.291, 6.752, 24.477], [0.768, 1.809, 20.479], [9.29, 5.382, 23.009], [2.289, 5.389, 23.014], [4.036, 6.884, 20.329], [5.757, 0.321, 20.912], [5.793, 3.948, 24.548], [2.288, 8.173, 20.736], [2.584, 2.936, 20.355], [5.788, 6.755, 24.476], [0.541, 1.554, 22.543], [7.54, 2.8, 24.126], [2.249, 5.654, 20.933], [9.93, 3.836, 17.042], [9.288, 9.192, 24.535], [9.408, 0.787, 20.65], [9.269, 4.657, 18.82], [9.291, 0.139, 23.018], [1.008, 0.839, 18.744], [7.538, 6.795, 22.521], [5.631, 9.584, 18.926], [9.122, 8.591, 17.484], [8.12, 8.504, 15.073], [8.091, 2.757, 15.37], [1.082, 7.702, 16.473], [5.744, 4.326, 17.821], [1.151, 4.381, 14.177], [0.499, 2.334, 17.162], [6.097, 8.656, 17.235], [7.344, 5.811, 15.871], [1.431, 7.899, 12.278], [9.575, 1.055, 17.229], [9.255, 5.605, 20.826], [6.967, 6.643, 13.432], [1.643, 0.41, 14.703], [5.216, 10.218, 15.068]]}, "structure_after_r2SCAN": {"cell_angstrom": [10.5, 10.5, 30.0], "elements": "O O Si Si Si Si O Si O O O Si O O O O O O O O Si Si Si Si O O O O O O O Si O O O O O O Si O Si O O O Si Si Si Si O O Si Si Si O O O Si O O O O O O Si Si Si O O O O O O Hf O O O Hf O Hf O O Hf Hf O Hf O O O O Hf O Hf Hf O O O O O O O O O O O O O O O O Hf O O Hf Hf O Hf O O O O Hf Hf Hf O Hf Hf Hf Hf O O O O O O Hf O O O O Hf Hf O O Hf O O Rb Rb Rb Rb Ti O O O O O Rb Ti Rb", "tags": "010000111110011101010010010000100010011011011011111011111011000100110000112111222221222122211122112221212111111212222112121212211211222112112121111111111111111", "positions_angstrom": [[1.488, 1.186, 7.251], [3.371, 3.285, 11.994], [5.208, 3.607, 6.595], [2.001, 6.512, 8.816], [0.108, 1.765, 7.946], [2.524, 10.424, 7.025], [0.255, 3.737, 11.421], [7.885, 0.814, 12.291], [3.416, 0.871, 13.184], [3.699, 1.288, 10.442], [6.884, 2.14, 12.346], [10.142, 4.735, 8.246], [2.964, 9.984, 8.544], [9.698, 8.433, 10.458], [4.833, 9.455, 10.231], [0.472, 10.389, 14.267], [0.076, 7.246, 5.452], [9.577, 8.458, 13.011], [6.92, 10.474, 6.464], [6.216, 10.04, 12.563], [5.449, 0.636, 6.798], [6.545, 5.991, 6.737], [4.159, 4.665, 11.841], [3.738, 6.014, 6.46], [5.057, 3.62, 8.212], [6.637, 3.784, 10.217], [7.717, 6.801, 5.981], [5.443, 2.107, 6.118], [2.614, 6.814, 5.628], [1.752, 9.341, 6.094], [2.495, 7.137, 10.193], [5.653, 4.68, 9.275], [9.348, 0.839, 7.436], [1.266, 7.563, 7.82], [6.976, 8.169, 10.901], [9.539, 5.99, 7.425], [3.376, 6.123, 8.045], [4.378, 8.008, 12.13], [9.575, 4.804, 11.151], [9.103, 8.836, 6.567], [5.627, 8.982, 11.535], [0.118, 1.77, 9.56], [10.342, 3.314, 7.465], [9.314, 1.742, 11.997], [6.873, 3.662, 11.811], [9.23, 7.217, 6.381], [3.036, 1.696, 11.876], [9.542, 9.628, 14.179], [4.502, 5.158, 10.32], [9.191, 4.674, 9.581], [10.605, 2.119, 11.157], [4.172, 0.146, 9.423], [2.94, 7.306, 11.744], [8.259, 4.496, 12.09], [10.14, 6.22, 11.695], [3.065, 9.818, 15.587], [10.424, 7.823, 11.806], [7.96, 9.428, 8.661], [1.435, 1.474, 11.765], [8.097, 10.52, 10.902], [6.523, 4.466, 6.169], [3.907, 4.44, 6.032], [3.986, 0.092, 6.278], [8.184, 9.083, 10.22], [1.427, 7.761, 6.203], [8.323, 10.082, 7.234], [5.644, 4.488, 12.552], [3.176, 5.827, 12.432], [5.176, 6.732, 6.27], [1.083, 5.178, 8.856], [6.45, 5.825, 8.388], [5.37, 0.556, 8.417], [11.06, 9.912, 19.065], [5.159, 5.536, 19.152], [9.041, 4.25, 23.105], [9.555, 3.068, 19.602], [3.54, 4.426, 19.49], [2.017, 5.829, 19.14], [9.042, 8.031, 24.484], [2.046, 6.784, 22.903], [5.541, 4.256, 23.115], [7.292, 5.366, 23.388], [5.539, 8.034, 24.49], [2.202, 8.578, 19.234], [7.292, 0.122, 23.397], [2.041, 4.255, 23.114], [10.791, 1.485, 24.877], [5.525, 0.378, 19.218], [3.79, 1.49, 24.884], [5.541, 2.786, 24.508], [7.291, 1.487, 24.874], [1.919, 7.123, 20.749], [9.022, 6.867, 20.81], [9.327, 6.171, 18.875], [3.791, 9.182, 24.921], [3.791, 3.934, 24.928], [1.653, 3.396, 20.049], [10.607, 8.216, 20.633], [10.788, 3.93, 24.926], [2.044, 9.509, 23.104], [5.534, 1.537, 22.921], [8.938, 0.084, 19.278], [3.79, 6.74, 24.868], [3.372, 3.211, 17.909], [9.04, 1.532, 22.919], [3.844, 0.345, 21.353], [2.065, 2.054, 15.566], [7.182, 2.672, 20.352], [7.275, 5.68, 21.254], [8.897, 1.562, 20.705], [7.447, 8.102, 20.673], [5.529, 6.785, 22.904], [9.048, 7.586, 17.065], [2.043, 8.032, 24.489], [7.293, 9.178, 24.916], [3.791, 0.128, 23.402], [9.041, 9.505, 23.098], [5.354, 8.3, 19.263], [8.38, 0.237, 13.749], [5.539, 9.509, 23.105], [3.863, 9.536, 19.788], [2.041, 2.785, 24.509], [5.652, 1.638, 20.834], [10.792, 6.735, 24.856], [2.243, 1.719, 20.85], [10.791, 5.366, 23.388], [3.791, 5.372, 23.393], [5.505, 6.77, 20.706], [7.249, 0.274, 21.286], [7.294, 3.932, 24.927], [3.743, 8.09, 21.169], [4.058, 2.849, 20.685], [7.289, 6.738, 24.855], [2.043, 1.537, 22.922], [9.041, 2.783, 24.505], [3.71, 5.585, 21.277], [11.144, 3.759, 17.362], [10.79, 9.175, 24.914], [10.882, 0.702, 21.06], [10.726, 4.582, 19.2], [10.793, 0.122, 23.398], [2.462, 0.591, 19.229], [9.039, 6.778, 22.901], [7.093, 9.515, 19.371], [10.632, 8.587, 17.649], [8.936, 8.906, 15.466], [8.782, 1.309, 16.828], [2.502, 7.4, 16.769], [7.269, 4.37, 18.144], [0.199, 4.396, 14.679], [1.822, 2.336, 17.375], [7.468, 8.626, 17.658], [8.931, 6.038, 15.928], [1.518, 7.997, 12.241], [11.135, 0.926, 17.701], [10.752, 5.612, 21.187], [7.424, 6.754, 13.781], [2.238, 0.461, 14.645], [5.793, 10.014, 15.339]]}, "run_times": ["melt and quench of 2 cells with the learned potential PET-MAD, 64 runs (159 atoms): 2,963 to 5,869 s each on 4 vCPUs (AMD EPYC, Intel Xeon).", "r²SCAN relaxation, 126 runs (159 atoms): 98 to 1,283 s each on 16 vCPUs (AMD EPYC, Intel Xeon).", "HSE06 single point, 4 runs (159 atoms): 597 to 708 s each on 16 vCPUs (AMD EPYC)."]}